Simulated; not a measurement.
{"formula": "KH4F5", "space_group": "I4_1/a", "property": "band gap under pressure", "method": {"name": "r²SCAN, from cells of slightly less and more volume with the shape and atoms relaxed, at 0 K", "program": "dft", "known_error": "In our tests of r²SCAN on nine mostly stiff crystals without moments, the gap's dE/d ln V was on average 1.0 eV from the measured one and its dE/dP 7 meV per GPa, though a soft crystal's error per GPa can be many times that."}, "notes": ["The remaining notes are on the crystal's structure and ground state.", "The gap of a halide in r²SCAN is typically 25 to 35% too narrow, by our tests."], "caution": "The crystal's structure or ground state is in some doubt; see the notes after the results.", "structure": {"origin_choice": 2, "cell": {"a": 6.215, "c": 12.791}, "sites": [["K", "4a", 0, 0.25, 0.125], ["H", "16f", 0.1218, 0.0961, 0.6885], ["F", "4b", 0, 0.25, 0.625], ["F", "16f", 0.2045, 0.4927, 0.2714]], "relaxed_in": "r²SCAN", "starting_structure": "a measured one from the Crystallography Open Database"}, "values": {"gap_slope_with_pressure_meV_per_GPa": 110, "gap_slope_with_log_volume_eV": -1.54, "least_direct_gap_slope_with_log_volume_eV": -1.54, "hydrostatic_bulk_modulus_GPa": 14.0}, "ground_state": {"method": "r²SCAN", "program": "dft", "energy_above_hull_meV_per_atom": 0, "band_gap_eV": 8.49, "magnetic_order": "none"}, "notes_on_the_results": {"notes": ["With 2% less and more volume (steps of 0.02 in ln V), and the shape and atoms relaxed, the pressure changes by +0.29 and −0.27 GPa, which is a bulk modulus of 14.0 GPa. Each 1% of volume changes a by 0.31% and c by 0.38%.", "The r²SCAN gap changes by +30 meV when squeezed and by −31 meV when stretched, so dE/d ln V is −1.54 eV and dE/dP is 109.6 meV per GPa.", "The least direct gap changes by +30 meV when squeezed and by −31 meV when stretched, so its dE/d ln V is −1.54 eV and its dE/dP is 109.7 meV per GPa.", "The remaining notes are on the crystal's structure and ground state.", "Its volume ends 8% smaller than in the measured structure from which it began, which is beyond the usual error."]}, "run_times": {"this_property": ["r²SCAN relaxation in a fixed cell, 5 runs (20 atoms, 144 k-points): from 6 s (1 step) to 15 s (5 steps) on 16 vCPUs (AMD EPYC), summing to 45 s.", "r²SCAN single point with band energies, 3 runs (20 atoms, 36 k-points, bands at 37 k-points): 14 s each on 4 vCPUs (AMD EPYC), summing to 42 s.", "Together these used 15 vCPU-minutes."]}}